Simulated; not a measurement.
{"material": "TiAl(101) on Al-ended Ti₃AlC₂(0001) (312 MAX structure)", "family": "metal films on conducting carbides and nitrides", "design": {"metal": "TiAl(101)", "substrate": "Ti3AlC2(0001):Al"}, "interface": "TiAl(101) on Al-ended Ti₃AlC₂(0001) (312 MAX structure)", "metal_structure": "L1₀", "model": "A clean film on a clean face, at 0 K. It is strained to a common cell with at least six of its atoms to a layer, and never to a smaller one or a multiple of that, even where the two lattices match, so it usually meets the face at many different sites. The work of adhesion is the work to part them, or twice the metal's surface energy if that is less. The contact angle follows from it by the Young–Dupré equation.", "method": "r²SCAN+rVV10 with PAW at 450 eV, in the DFT code. The learned potential PET-MAD searched for the face's reconstruction and the film's placing, and DFT relaxed the lowest that it found, with the ceramic's lower half held and the film's outer layers rigid. There is no dipole correction. Each material's crystal and surface energy, and an insulator's band edges, were calculated once beforehand, and aren't among this design's timed runs.", "check_against_measurements": {"summary": "The work of adhesion was compared with published wetting, mostly read at second hand (Samsonov 1980, Xiao 1996, Nicholas 1998, Frage 2002, and others). Nearly all is of liquid drops, whose works were divided by 0.78, the median ratio of the liquids' measured tensions to the calculated surface energies. Only six pairs on these crystals were scored, too few for a verdict. Changes between Ag, Cu, Co and Ni on TiN were 0.89 J/m² off, against 1.68 for predicting none. The one change of substrate was 2.7 J/m² off, against a single doubtful angle for Co on ZrN, so the least change is supported only for a change of metal. On TiN and TiC, Ag, Cu, Co and Sn came out 0.5 to 1.2 J/m² too high. Pairs that reacted in the laboratory or were disputed were left out, though some are allowed here, such as Co on TiC. The angle was not scored, and the height is unchecked. Those six are all on the rock salt structure. Two that were found later, Cu on Mo₂C and Ag on Ti₂SnC, were missed by 0.1 and 0.2 J/m². The second was calculated to wet fully, so its value is just twice silver's surface energy. The other structures are unchecked, as are films of Sb, Bi and compounds.", "properties": {"work of adhesion": {"bar": "missed, with an error in a change of 1.30 J/m² where at most 0.45 was allowed, on 4 independent changes where 8 were needed", "least_change_taken_as_resolved": "1.5 J/m²"}}}, "warnings": ["This face's ending names its highest atoms, or an ionic crystal's highest cation, which needn't make up its whole outer plane.", "The film is perfectly ordered, and none of its elements is let gather at a face. Its contact angle is only formal."], "work_of_adhesion_J_per_m2": 3.11, "work_to_part_J_per_m2": 3.11, "work_to_part_before_sides_relax_J_per_m2": 3.34, "work_to_part_by_PET_MAD_J_per_m2": 2.81, "given_back_as_sides_relax_J_per_m2": {"film": 0.11, "ceramic": 0.12}, "contact_angle_degrees": 59, "metal_surface_energy_J_per_m2": 2.05, "ceramic_surface_energy_mean_of_both_faces_J_per_m2": 2.29, "first_layer_above_highest_ceramic_atom_angstrom": 2.35, "first_layer_to_nearest_ceramic_atom": {"Al–Ti": {"least_angstrom": 4.72, "mean_angstrom": 4.86, "film_atoms": 6, "film_atoms_near_the_least": 6, "near_means_within_angstrom": 0.35}, "Al–C": {"least_angstrom": 5.74, "mean_angstrom": 5.88, "film_atoms": 6, "film_atoms_near_the_least": 6, "near_means_within_angstrom": 0.35}, "Al–Al": {"least_angstrom": 2.58, "mean_angstrom": 2.64, "film_atoms": 6, "film_atoms_near_the_least": 6, "near_means_within_angstrom": 0.35}, "Ti–Ti": {"least_angstrom": 4.62, "mean_angstrom": 4.69, "film_atoms": 6, "film_atoms_near_the_least": 6, "near_means_within_angstrom": 0.35}, "Ti–C": {"least_angstrom": 5.7, "mean_angstrom": 5.78, "film_atoms": 6, "film_atoms_near_the_least": 6, "near_means_within_angstrom": 0.35}, "Ti–Al": {"least_angstrom": 2.72, "mean_angstrom": 2.77, "film_atoms": 6, "film_atoms_near_the_least": 6, "near_means_within_angstrom": 0.35}}, "in_the_top_angstrom_of_a_cell_of_the_bare_face": "1 Al", "area_angstrom2": 81.3, "film_principal_strains": [0.0352, -0.0544], "angle_as_laid_between_film_shortest_in_plane_bond_and_face_shortest_repeat_degrees": 30.0, "k_mesh": [5, 2, 1], "crystals": ["Ti₃AlC₂ is indexed in P63/mmc, with a = 3.064 Å, c = 18.600 Å, as DFT relaxed it. It started from the Materials Project's entry mp-3747, which PET-MAD relaxed first.", "TiAl is indexed in P4/mmm, with a = 2.806 Å, c = 4.057 Å, as DFT relaxed it. It started from the Materials Project's entry mp-1953, which PET-MAD relaxed first."], "structure_relaxed_by_PET_MAD": {"cell_angstrom": [[-4.596, 2.653, 0.0], [-7.66, -13.267, 0.0], [0.0, 0.0, 36.645]], "elements": ["Ti", "Ti", "Ti", "Ti", "Ti", "Ti", "Ti", "Ti", "Ti", "Ti", "C", "C", "C", "C", "C", "C", "C", "C", "C", "C", "Ti", "Ti", "Ti", "Ti", "Ti", "Ti", "Ti", "Ti", "Ti", "Ti", "C", "C", "C", "C", "C", "C", "C", "C", "C", "C", "Ti", "Ti", "Ti", "Ti", "Ti", "Ti", "Ti", "Ti", "Ti", "Ti", "Al", "Al", "Al", "Al", "Al", "Al", "Al", "Al", "Al", "Al", "Ti", "Ti", "Ti", "Ti", "Ti", "Ti", "Ti", "Ti", "Ti", "Ti", "C", "C", "C", "C", "C", "C", "C", "C", "C", "C", "Ti", "Ti", "Ti", "Ti", "Ti", "Ti", "Ti", "Ti", "Ti", "Ti", "C", "C", "C", "C", "C", "C", "C", "C", "C", "C", "Ti", "Ti", "Ti", "Ti", "Ti", "Ti", "Ti", "Ti", "Ti", "Ti", "Al", "Al", "Al", "Al", "Al", "Al", "Al", "Al", "Al", "Al", "Ti", "Ti", "Ti", "Ti", "Ti", "Ti", "Al", "Al", "Al", "Al", "Al", "Al", "Ti", "Ti", "Ti", "Ti", "Ti", "Ti", "Al", "Al", "Al", "Al", "Al", "Al", "Ti", "Ti", "Ti", "Ti", "Ti", "Ti", "Al", "Al", "Al", "Al", "Al", "Al", "Ti", "Ti", "Ti", "Ti", "Ti", "Ti", "Al", "Al", "Al", "Al", "Al", "Al"], "positions_angstrom": [[-9.192, -8.845, 5.5], [-7.66, -11.498, 5.5], [-7.66, -6.191, 5.5], [-6.128, -8.845, 5.5], [-6.128, -3.538, 5.5], [-4.596, -6.191, 5.5], [-4.596, -0.884, 5.5], [-3.064, -3.538, 5.5], [-3.064, 1.769, 5.5], [-1.532, -0.884, 5.5], [-7.66, -9.729, 6.523], [-10.724, -9.729, 6.523], [-6.128, -7.076, 6.523], [-9.192, -7.076, 6.523], [-4.596, -4.422, 6.523], [-7.66, -4.422, 6.523], [-3.064, -1.769, 6.523], [-6.128, -1.769, 6.523], [-1.532, 0.884, 6.523], [-4.596, 0.884, 6.523], [-10.724, -7.961, 7.852], [-9.192, -10.614, 7.852], [-9.192, -5.307, 7.852], [-7.66, -7.961, 7.852], [-7.66, -2.654, 7.852], [-6.128, -5.307, 7.852], [-6.128, -0.0, 7.852], [-4.596, -2.654, 7.852], [-4.596, 2.653, 7.852], [-3.064, -0.0, 7.852], [-9.192, -8.845, 9.13], [-7.66, -11.499, 9.13], [-7.66, -6.192, 9.13], [-6.128, -8.845, 9.13], [-6.128, -3.538, 9.13], [-4.596, -6.192, 9.13], [-4.596, -0.885, 9.13], [-3.064, -3.538, 9.13], [-3.064, 1.769, 9.13], [-1.532, -0.885, 9.13], [-7.66, -9.73, 10.205], [-10.724, -9.73, 10.205], [-6.128, -7.076, 10.205], [-9.192, -7.076, 10.205], [-4.596, -4.423, 10.205], [-7.66, -4.423, 10.205], [-3.064, -1.769, 10.205], [-6.128, -1.769, 10.205], [-1.532, 0.884, 10.205], [-4.596, 0.884, 10.205], [-6.128, -10.614, 12.492], [-9.192, -10.614, 12.492], [-4.596, -7.96, 12.492], [-7.66, -7.96, 12.492], [-3.064, -5.307, 12.492], [-6.128, -5.307, 12.492], [-1.532, -2.653, 12.492], [-4.596, -2.653, 12.492], [0.0, 0.0, 12.492], [-3.064, -0.0, 12.492], [-7.659, -9.731, 14.784], [-10.723, -9.73, 14.784], [-6.128, -7.077, 14.78], [-9.191, -7.078, 14.78], [-4.594, -4.421, 14.779], [-7.658, -4.422, 14.779], [-3.062, -1.767, 14.782], [-6.126, -1.767, 14.783], [-1.531, 0.886, 14.785], [-4.595, 0.885, 14.785], [-9.192, -8.846, 15.859], [-7.659, -11.498, 15.86], [-7.659, -6.192, 15.853], [-6.127, -8.848, 15.856], [-6.126, -3.537, 15.854], [-4.595, -6.192, 15.852], [-4.595, -0.884, 15.859], [-3.063, -3.536, 15.857], [-3.063, 1.769, 15.861], [-1.531, -0.884, 15.86], [-6.125, -10.613, 17.161], [-9.195, -10.608, 17.162], [-4.597, -7.962, 17.147], [-7.661, -7.96, 17.158], [-3.064, -5.303, 17.155], [-6.125, -5.301, 17.147], [-1.536, -2.648, 17.159], [-4.594, -2.651, 17.156], [0.002, 0.004, 17.16], [-3.064, 0.0, 17.159], [-7.662, -9.721, 18.456], [-10.715, -9.728, 18.461], [-6.13, -7.079, 18.43], [-9.185, -7.078, 18.458], [-4.593, -4.424, 18.454], [-7.657, -4.414, 18.431], [-3.06, -1.774, 18.459], [-6.134, -1.767, 18.448], [-1.533, 0.888, 18.452], [-4.601, 0.888, 18.45], [-9.186, -8.839, 19.556], [-7.664, -11.485, 19.518], [-7.651, -6.165, 19.506], [-6.124, -8.843, 19.534], [-6.124, -3.531, 19.533], [-4.612, -6.206, 19.511], [-4.609, -0.881, 19.515], [-3.068, -3.544, 19.542], [-3.073, 1.759, 19.539], [-1.526, -0.87, 19.544], [-6.176, -10.682, 21.829], [-9.186, -10.773, 21.789], [-4.568, -8.085, 21.766], [-7.385, -7.685, 21.853], [-3.148, -5.677, 21.857], [-5.978, -5.237, 21.784], [-1.424, -2.626, 21.786], [-4.555, -2.548, 21.811], [0.168, 0.184, 21.834], [-3.144, -0.223, 21.846], [-10.12, -9.734, 24.136], [-7.544, -5.374, 24.072], [-12.627, -14.166, 24.15], [-12.387, -8.458, 24.144], [-9.827, -4.004, 24.074], [-14.971, -12.831, 24.142], [-9.955, -6.847, 24.138], [-7.396, -2.425, 24.332], [-12.546, -11.33, 24.253], [-7.69, -8.243, 24.347], [-5.123, -3.787, 24.149], [-10.198, -12.567, 24.222], [-8.317, -6.658, 26.511], [-5.754, -2.243, 26.517], [-10.873, -11.082, 26.509], [-10.606, -5.33, 26.506], [-8.064, -0.91, 26.513], [-13.169, -9.762, 26.517], [-10.742, -8.209, 26.479], [-8.193, -3.805, 26.483], [-13.306, -12.651, 26.502], [-8.459, -9.563, 26.516], [-5.893, -5.126, 26.46], [-10.998, -13.96, 26.49], [-9.121, -8.055, 28.837], [-6.568, -3.633, 28.837], [-11.674, -12.478, 28.837], [-11.419, -6.728, 28.837], [-8.866, -2.306, 28.837], [-13.972, -11.151, 28.837], [-11.546, -9.603, 28.837], [-8.993, -5.18, 28.837], [-14.1, -14.025, 28.837], [-9.248, -10.93, 28.837], [-6.695, -6.507, 28.837], [-11.802, -15.352, 28.837], [-9.947, -9.486, 31.145], [-7.394, -5.064, 31.145], [-12.5, -13.909, 31.145], [-12.245, -8.16, 31.145], [-9.692, -3.737, 31.145], [-14.798, -12.582, 31.145], [-9.819, -6.612, 31.145], [-7.266, -2.189, 31.145], [-12.373, -11.034, 31.145], [-7.522, -7.938, 31.145], [-4.968, -3.516, 31.145], [-10.075, -12.361, 31.145]]}, "structure_relaxed_by_DFT": {"cell_angstrom": [[-4.596, 2.653, 0.0], [-7.66, -13.267, 0.0], [0.0, 0.0, 36.645]], "elements": ["Ti", "Ti", "Ti", "Ti", "Ti", "Ti", "Ti", "Ti", "Ti", "Ti", "C", "C", "C", "C", "C", "C", "C", "C", "C", "C", "Ti", "Ti", "Ti", "Ti", "Ti", "Ti", "Ti", "Ti", "Ti", "Ti", "C", "C", "C", "C", "C", "C", "C", "C", "C", "C", "Ti", "Ti", "Ti", "Ti", "Ti", "Ti", "Ti", "Ti", "Ti", "Ti", "Al", "Al", "Al", "Al", "Al", "Al", "Al", "Al", "Al", "Al", "Ti", "Ti", "Ti", "Ti", "Ti", "Ti", "Ti", "Ti", "Ti", "Ti", "C", "C", "C", "C", "C", "C", "C", "C", "C", "C", "Ti", "Ti", "Ti", "Ti", "Ti", "Ti", "Ti", "Ti", "Ti", "Ti", "C", "C", "C", "C", "C", "C", "C", "C", "C", "C", "Ti", "Ti", "Ti", "Ti", "Ti", "Ti", "Ti", "Ti", "Ti", "Ti", "Al", "Al", "Al", "Al", "Al", "Al", "Al", "Al", "Al", "Al", "Ti", "Ti", "Ti", "Ti", "Ti", "Ti", "Al", "Al", "Al", "Al", "Al", "Al", "Ti", "Ti", "Ti", "Ti", "Ti", "Ti", "Al", "Al", "Al", "Al", "Al", "Al", "Ti", "Ti", "Ti", "Ti", "Ti", "Ti", "Al", "Al", "Al", "Al", "Al", "Al", "Ti", "Ti", "Ti", "Ti", "Ti", "Ti", "Al", "Al", "Al", "Al", "Al", "Al"], "positions_angstrom": [[-9.192, -8.845, 5.5], [-7.66, -11.498, 5.5], [-7.66, -6.191, 5.5], [-6.128, -8.845, 5.5], [-6.128, -3.538, 5.5], [-4.596, -6.191, 5.5], [-4.596, -0.884, 5.5], [-3.064, -3.538, 5.5], [-3.064, 1.769, 5.5], [-1.532, -0.884, 5.5], [-7.66, -9.729, 6.523], [-10.724, -9.729, 6.523], [-6.128, -7.076, 6.523], [-9.192, -7.076, 6.523], [-4.596, -4.422, 6.523], [-7.66, -4.422, 6.523], [-3.064, -1.769, 6.523], [-6.128, -1.769, 6.523], [-1.532, 0.884, 6.523], [-4.596, 0.884, 6.523], [-10.724, -7.961, 7.852], [-9.192, -10.614, 7.852], [-9.192, -5.307, 7.852], [-7.66, -7.961, 7.852], [-7.66, -2.654, 7.852], [-6.128, -5.307, 7.852], [-6.128, -0.0, 7.852], [-4.596, -2.654, 7.852], [-4.596, 2.653, 7.852], [-3.064, -0.0, 7.852], [-9.192, -8.845, 9.13], [-7.66, -11.499, 9.13], [-7.66, -6.192, 9.13], [-6.128, -8.845, 9.13], [-6.128, -3.538, 9.13], [-4.596, -6.192, 9.13], [-4.596, -0.885, 9.13], [-3.064, -3.538, 9.13], [-3.064, 1.769, 9.13], [-1.532, -0.885, 9.13], [-7.66, -9.73, 10.205], [-10.724, -9.73, 10.205], [-6.128, -7.076, 10.205], [-9.192, -7.076, 10.205], [-4.596, -4.423, 10.205], [-7.66, -4.423, 10.205], [-3.064, -1.769, 10.205], [-6.128, -1.769, 10.205], [-1.532, 0.884, 10.205], [-4.596, 0.884, 10.205], [-6.128, -10.614, 12.492], [-9.192, -10.614, 12.492], [-4.596, -7.96, 12.492], [-7.66, -7.96, 12.492], [-3.064, -5.307, 12.492], [-6.128, -5.307, 12.492], [-1.532, -2.653, 12.492], [-4.596, -2.653, 12.492], [0.0, 0.0, 12.492], [-3.064, 0.0, 12.492], [-7.661, -9.722, 14.78], [-10.725, -9.722, 14.779], [-6.129, -7.069, 14.775], [-9.193, -7.069, 14.777], [-4.596, -4.413, 14.776], [-7.659, -4.413, 14.774], [-3.064, -1.759, 14.777], [-6.128, -1.76, 14.778], [-1.532, 0.894, 14.78], [-4.596, 0.893, 14.78], [-9.193, -8.836, 15.856], [-7.66, -11.488, 15.857], [-7.661, -6.182, 15.85], [-6.128, -8.837, 15.854], [-6.128, -3.527, 15.853], [-4.597, -6.181, 15.85], [-4.596, -0.876, 15.855], [-3.065, -3.528, 15.853], [-3.064, 1.778, 15.857], [-1.532, -0.874, 15.856], [-6.124, -10.603, 17.148], [-9.196, -10.599, 17.149], [-4.597, -7.95, 17.139], [-7.662, -7.951, 17.148], [-3.065, -5.295, 17.146], [-6.128, -5.293, 17.138], [-1.538, -2.642, 17.146], [-4.594, -2.645, 17.145], [0.003, 0.01, 17.147], [-3.063, 0.008, 17.146], [-7.668, -9.706, 18.437], [-10.714, -9.716, 18.446], [-6.132, -7.064, 18.416], [-9.189, -7.068, 18.441], [-4.594, -4.41, 18.438], [-7.661, -4.402, 18.423], [-3.06, -1.764, 18.444], [-6.138, -1.753, 18.43], [-1.536, 0.897, 18.432], [-4.601, 0.901, 18.431], [-9.188, -8.83, 19.547], [-7.663, -11.472, 19.486], [-7.649, -6.157, 19.494], [-6.123, -8.832, 19.514], [-6.122, -3.517, 19.514], [-4.614, -6.194, 19.502], [-4.607, -0.87, 19.487], [-3.065, -3.535, 19.533], [-3.065, 1.764, 19.52], [-1.522, -0.865, 19.522], [-6.259, -10.562, 21.793], [-9.178, -10.775, 21.761], [-4.554, -8.086, 21.74], [-7.345, -7.678, 21.809], [-3.138, -5.654, 21.813], [-5.978, -5.208, 21.753], [-1.413, -2.612, 21.763], [-4.634, -2.515, 21.783], [0.201, 0.217, 21.798], [-3.143, -0.193, 21.806], [-10.09, -9.706, 24.11], [-7.519, -5.393, 24.07], [-12.594, -14.144, 24.158], [-12.376, -8.458, 24.155], [-9.779, -3.981, 24.064], [-14.95, -12.824, 24.132], [-9.933, -6.837, 24.124], [-7.365, -2.422, 24.299], [-12.524, -11.317, 24.204], [-7.669, -8.234, 24.307], [-5.09, -3.776, 24.129], [-10.175, -12.559, 24.187], [-8.316, -6.674, 26.499], [-5.752, -2.266, 26.497], [-10.875, -11.108, 26.468], [-10.611, -5.352, 26.472], [-8.058, -0.935, 26.49], [-13.17, -9.784, 26.5], [-10.743, -8.229, 26.459], [-8.19, -3.822, 26.458], [-13.301, -12.663, 26.474], [-8.457, -9.574, 26.484], [-5.888, -5.142, 26.436], [-10.997, -13.98, 26.47], [-9.128, -8.082, 28.799], [-6.575, -3.659, 28.799], [-11.681, -12.504, 28.799], [-11.426, -6.755, 28.799], [-8.873, -2.333, 28.799], [-13.979, -11.177, 28.799], [-11.554, -9.63, 28.799], [-9.0, -5.207, 28.799], [-14.107, -14.052, 28.799], [-9.256, -10.956, 28.799], [-6.702, -6.534, 28.799], [-11.809, -15.379, 28.799], [-9.954, -9.513, 31.107], [-7.401, -5.09, 31.107], [-12.508, -13.935, 31.107], [-12.252, -8.186, 31.107], [-9.699, -3.764, 31.107], [-14.806, -12.609, 31.107], [-9.827, -6.638, 31.107], [-7.273, -2.216, 31.107], [-12.38, -11.061, 31.107], [-7.529, -7.965, 31.107], [-4.975, -3.543, 31.107], [-10.082, -12.387, 31.107]]}, "run_times": ["search of a film's placings with PET-MAD (168 atoms): 87 s on 16 vCPUs (AMD EPYC).", "r²SCAN+rVV10 relaxation of a slab, 5 runs (48 to 168 atoms): 63 to 736 s each on 16 vCPUs (AMD EPYC, Intel Xeon)."]}